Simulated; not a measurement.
{"material": "Bi(0001) on TiC(001) (rock salt structure)", "family": "metal films on conducting carbides and nitrides", "design": {"metal": "Bi(0001)", "substrate": "TiC(001)"}, "interface": "Bi(0001) on TiC(001) (rock salt structure)", "metal_structure": "α-arsenic", "model": "A clean film on a clean face, at 0 K. It is strained to a common cell with at least six of its atoms to a layer, and never to a smaller one or a multiple of that, even where the two lattices match, so it usually meets the face at many different sites. The work of adhesion is the work to part them, or twice the metal's surface energy if that is less. The contact angle follows from it by the Young–Dupré equation.", "method": "r²SCAN+rVV10 with PAW at 450 eV, in the DFT code. The learned potential PET-MAD searched for the face's reconstruction and the film's placing, and DFT relaxed the lowest that it found, with the ceramic's lower half held and the film's outer layers rigid. There is no dipole correction. Each material's crystal and surface energy, and an insulator's band edges, were calculated once beforehand, and aren't among this design's timed runs.", "check_against_measurements": {"summary": "The work of adhesion was compared with published wetting, mostly read at second hand (Samsonov 1980, Xiao 1996, Nicholas 1998, Frage 2002, and others). Nearly all is of liquid drops, whose works were divided by 0.78, the median ratio of the liquids' measured tensions to the calculated surface energies. Only six pairs on these crystals were scored, too few for a verdict. Changes between Ag, Cu, Co and Ni on TiN were 0.89 J/m² off, against 1.68 for predicting none. The one change of substrate was 2.7 J/m² off, against a single doubtful angle for Co on ZrN, so the least change is supported only for a change of metal. On TiN and TiC, Ag, Cu, Co and Sn came out 0.5 to 1.2 J/m² too high. Pairs that reacted in the laboratory or were disputed were left out, though some are allowed here, such as Co on TiC. The angle was not scored, and the height is unchecked. Those six are all on the rock salt structure. Two that were found later, Cu on Mo₂C and Ag on Ti₂SnC, were missed by 0.1 and 0.2 J/m². The second was calculated to wet fully, so its value is just twice silver's surface energy. The other structures are unchecked, as are films of Sb, Bi and compounds.", "properties": {"work of adhesion": {"bar": "missed, with an error in a change of 1.30 J/m² where at most 0.45 was allowed, on 4 independent changes where 8 were needed", "least_change_taken_as_resolved": "1.5 J/m²"}}}, "known_limit": "The work to part is the strained film's, while the metal's surface energy is the unstrained one. The contact angle, the cap on the work of adhesion and any interface energy therefore mix the two, and may be biased where the strain changes the film's area by over 5%, as it does in this cell. The size of that bias wasn't calculated.", "warnings": ["There is no spin–orbit coupling, which weakens the bonds of metallic bismuth, and lowers the conduction edge of a compound of lead or bismuth."], "work_of_adhesion_J_per_m2": 0.62, "work_to_part_J_per_m2": 0.63, "work_to_part_before_sides_relax_J_per_m2": 0.67, "work_to_part_by_PET_MAD_J_per_m2": 0.39, "given_back_as_sides_relax_J_per_m2": {"film": 0.02, "ceramic": 0.01}, "contact_angle_degrees": 0, "metal_surface_energy_J_per_m2": 0.31, "ceramic_surface_energy_mean_of_both_faces_J_per_m2": 2.1, "first_layer_above_highest_ceramic_atom_angstrom": 2.7, "first_layer_to_nearest_ceramic_atom": {"Bi–C": {"least_angstrom": 2.61, "mean_angstrom": 3.04, "film_atoms": 6, "film_atoms_near_the_least": 2, "near_means_within_angstrom": 0.35}, "Bi–Ti": {"least_angstrom": 3.02, "mean_angstrom": 3.1, "film_atoms": 6, "film_atoms_near_the_least": 6, "near_means_within_angstrom": 0.35}}, "in_the_top_angstrom_of_a_cell_of_the_bare_face": "1 C and 1 Ti", "area_angstrom2": 112.0, "film_principal_strains": [0.0629, -0.0075], "angle_as_laid_between_film_shortest_in_plane_bond_and_face_shortest_repeat_degrees": 0.0, "k_mesh": [3, 2, 1], "crystals": ["Bi is indexed in R-3m, with a = 4.521 Å, c = 12.034 Å, as DFT relaxed it. It started from the Crystallography Open Database's entry 9009658, which PET-MAD relaxed first."], "structure_relaxed_by_PET_MAD": {"cell_angstrom": [[-9.166, 0.0, 0.0], [-3.055, -12.221, 0.0], [0.0, 0.0, 29.861]], "elements": ["C", "C", "C", "C", "C", "C", "C", "C", "C", "C", "C", "C", "Ti", "Ti", "Ti", "Ti", "Ti", "Ti", "Ti", "Ti", "Ti", "Ti", "Ti", "Ti", "C", "C", "C", "C", "C", "C", "C", "C", "C", "C", "C", "C", "Ti", "Ti", "Ti", "Ti", "Ti", "Ti", "Ti", "Ti", "Ti", "Ti", "Ti", "Ti", "C", "C", "C", "C", "C", "C", "C", "C", "C", "C", "C", "C", "Ti", "Ti", "Ti", "Ti", "Ti", "Ti", "Ti", "Ti", "Ti", "Ti", "Ti", "Ti", "C", "C", "C", "C", "C", "C", "C", "C", "C", "C", "C", "C", "Ti", "Ti", "Ti", "Ti", "Ti", "Ti", "Ti", "Ti", "Ti", "Ti", "Ti", "Ti", "Bi", "Bi", "Bi", "Bi", "Bi", "Bi", "Bi", "Bi", "Bi", "Bi", "Bi", "Bi", "Bi", "Bi", "Bi", "Bi", "Bi", "Bi", "Bi", "Bi", "Bi", "Bi", "Bi", "Bi", "Bi", "Bi", "Bi", "Bi", "Bi", "Bi", "Bi", "Bi", "Bi", "Bi", "Bi", "Bi"], "positions_angstrom": [[-7.638, -7.639, 5.5], [-7.638, -4.584, 5.5], [-7.638, -1.529, 5.5], [-4.583, -7.639, 5.5], [-4.583, -4.584, 5.5], [-4.583, -1.529, 5.5], [-7.638, -10.695, 5.5], [-10.693, -7.639, 5.5], [-1.527, -4.584, 5.5], [-1.527, -1.529, 5.5], [-4.583, -10.695, 5.5], [-10.693, -10.695, 5.5], [-9.166, -9.166, 5.599], [-9.166, -6.111, 5.599], [-9.166, -3.056, 5.599], [-6.11, -9.166, 5.599], [-6.11, -6.111, 5.599], [-6.11, -3.056, 5.599], [-6.11, -0.0, 5.599], [-3.055, -9.166, 5.599], [-3.055, -6.111, 5.599], [-3.055, -3.056, 5.599], [-3.055, -0.0, 5.599], [-9.166, -0.0, 5.599], [-9.166, -9.166, 7.687], [-9.166, -6.111, 7.687], [-9.166, -3.055, 7.687], [-6.111, -9.166, 7.687], [-6.111, -6.111, 7.687], [-6.111, -3.055, 7.687], [-6.111, 0.0, 7.687], [-3.055, -9.166, 7.687], [-3.055, -6.111, 7.687], [-3.055, -3.055, 7.687], [-3.055, 0.0, 7.687], [0.0, 0.0, 7.687], [-7.638, -7.638, 7.687], [-7.638, -4.583, 7.687], [-7.638, -1.528, 7.687], [-4.583, -7.638, 7.687], [-4.583, -4.583, 7.687], [-4.583, -1.528, 7.687], [-7.638, -10.694, 7.687], [-10.694, -7.638, 7.687], [-1.528, -4.583, 7.687], [-1.528, -1.528, 7.687], [-4.583, -10.694, 7.687], [-10.694, -10.694, 7.687], [-7.63, -7.638, 9.856], [-7.631, -4.592, 9.854], [-7.638, -1.531, 9.84], [-4.587, -7.638, 9.855], [-4.581, -4.585, 9.864], [-4.576, -1.532, 9.847], [-7.638, -10.695, 9.848], [-10.692, -7.639, 9.844], [-1.533, -4.581, 9.861], [-1.533, -1.535, 9.853], [-4.581, -10.695, 9.849], [-10.693, -10.696, 9.849], [-9.164, -9.168, 9.833], [-9.169, -6.113, 9.838], [-9.164, -3.054, 9.836], [-6.108, -9.171, 9.835], [-6.106, -6.116, 9.821], [-6.112, -3.055, 9.838], [-6.109, 0.004, 9.828], [-3.054, -9.168, 9.833], [-3.051, -6.109, 9.844], [-3.054, -3.054, 9.822], [-3.054, 0.008, 9.833], [0.0, 0.003, 9.832], [-9.17, -9.159, 12.017], [-9.153, -6.102, 12.011], [-9.174, -3.064, 12.012], [-6.11, -9.172, 12.034], [-6.109, -6.103, 12.105], [-6.102, -3.055, 12.008], [-9.171, -12.233, 12.022], [-3.046, -9.155, 12.022], [-3.06, -6.108, 12.017], [-3.055, -3.055, 12.114], [-6.109, -12.214, 12.024], [-3.051, -12.232, 12.018], [-7.652, -7.657, 11.932], [-7.643, -4.578, 11.927], [-7.634, -1.522, 11.929], [-4.562, -7.659, 11.935], [-4.584, -4.584, 11.95], [-4.602, -1.502, 11.912], [-7.635, -10.694, 11.949], [-10.692, -7.645, 11.938], [-1.516, -4.59, 11.958], [-1.51, -1.509, 11.923], [-4.582, -10.697, 11.949], [-10.692, -10.696, 11.922], [-3.348, -2.595, 14.584], [-6.035, -6.551, 14.604], [-8.294, -10.731, 14.898], [-7.961, -2.466, 14.8], [-10.544, -6.906, 14.826], [-3.884, -10.672, 14.901], [-6.083, -12.104, 16.486], [-5.725, -3.927, 16.265], [-8.251, -8.083, 16.428], [-10.71, -11.994, 16.405], [-10.298, -4.09, 16.136], [-3.797, -7.981, 16.382], [-0.748, -1.33, 18.737], [-3.294, -5.404, 18.737], [-5.84, -9.478, 18.737], [-5.33, -1.33, 18.737], [-7.876, -5.404, 18.737], [-10.423, -9.478, 18.737], [-3.124, -2.688, 20.35], [-5.67, -6.762, 20.35], [-8.216, -10.836, 20.35], [-7.707, -2.688, 20.35], [-10.253, -6.762, 20.35], [-3.633, -10.836, 20.35], [-6.009, -12.194, 22.748], [-5.5, -4.046, 22.748], [-8.046, -8.12, 22.748], [-10.592, -12.194, 22.748], [-10.083, -4.046, 22.748], [-3.463, -8.12, 22.748], [-0.748, -1.33, 24.361], [-3.294, -5.404, 24.361], [-5.84, -9.478, 24.361], [-5.33, -1.33, 24.361], [-7.876, -5.404, 24.361], [-10.423, -9.478, 24.361]]}, "structure_relaxed_by_DFT": {"cell_angstrom": [[-9.166, 0.0, 0.0], [-3.055, -12.221, 0.0], [0.0, 0.0, 29.861]], "elements": ["C", "C", "C", "C", "C", "C", "C", "C", "C", "C", "C", "C", "Ti", "Ti", "Ti", "Ti", "Ti", "Ti", "Ti", "Ti", "Ti", "Ti", "Ti", "Ti", "C", "C", "C", "C", "C", "C", "C", "C", "C", "C", "C", "C", "Ti", "Ti", "Ti", "Ti", "Ti", "Ti", "Ti", "Ti", "Ti", "Ti", "Ti", "Ti", "C", "C", "C", "C", "C", "C", "C", "C", "C", "C", "C", "C", "Ti", "Ti", "Ti", "Ti", "Ti", "Ti", "Ti", "Ti", "Ti", "Ti", "Ti", "Ti", "C", "C", "C", "C", "C", "C", "C", "C", "C", "C", "C", "C", "Ti", "Ti", "Ti", "Ti", "Ti", "Ti", "Ti", "Ti", "Ti", "Ti", "Ti", "Ti", "Bi", "Bi", "Bi", "Bi", "Bi", "Bi", "Bi", "Bi", "Bi", "Bi", "Bi", "Bi", "Bi", "Bi", "Bi", "Bi", "Bi", "Bi", "Bi", "Bi", "Bi", "Bi", "Bi", "Bi", "Bi", "Bi", "Bi", "Bi", "Bi", "Bi", "Bi", "Bi", "Bi", "Bi", "Bi", "Bi"], "positions_angstrom": [[-7.638, -7.639, 5.5], [-7.638, -4.584, 5.5], [-7.638, -1.529, 5.5], [-4.583, -7.639, 5.5], [-4.583, -4.584, 5.5], [-4.583, -1.529, 5.5], [-7.638, -10.695, 5.5], [-10.693, -7.639, 5.5], [-1.527, -4.584, 5.5], [-1.527, -1.529, 5.5], [-4.583, -10.695, 5.5], [-10.693, -10.695, 5.5], [-9.166, -9.166, 5.599], [-9.166, -6.111, 5.599], [-9.166, -3.056, 5.599], [-6.11, -9.166, 5.599], [-6.11, -6.111, 5.599], [-6.11, -3.056, 5.599], [-6.11, -0.0, 5.599], [-3.055, -9.166, 5.599], [-3.055, -6.111, 5.599], [-3.055, -3.056, 5.599], [-3.055, -0.0, 5.599], [-9.166, -0.0, 5.599], [-9.166, -9.166, 7.687], [-9.166, -6.111, 7.687], [-9.166, -3.055, 7.687], [-6.111, -9.166, 7.687], [-6.111, -6.111, 7.687], [-6.111, -3.055, 7.687], [-6.111, 0.0, 7.687], [-3.055, -9.166, 7.687], [-3.055, -6.111, 7.687], [-3.055, -3.055, 7.687], [-3.055, 0.0, 7.687], [0.0, 0.0, 7.687], [-7.638, -7.638, 7.687], [-7.638, -4.583, 7.687], [-7.638, -1.528, 7.687], [-4.583, -7.638, 7.687], [-4.583, -4.583, 7.687], [-4.583, -1.528, 7.687], [-7.638, -10.694, 7.687], [-10.694, -7.638, 7.687], [-1.528, -4.583, 7.687], [-1.528, -1.528, 7.687], [-4.583, -10.694, 7.687], [-10.694, -10.694, 7.687], [-7.634, -7.636, 9.855], [-7.636, -4.584, 9.854], [-7.639, -1.53, 9.839], [-4.586, -7.636, 9.852], [-4.58, -4.582, 9.858], [-4.58, -1.529, 9.85], [-7.64, -10.693, 9.842], [-10.692, -7.636, 9.84], [-1.53, -4.581, 9.854], [-1.531, -1.529, 9.851], [-4.58, -10.692, 9.842], [-10.694, -10.693, 9.85], [-9.166, -9.168, 9.825], [-9.165, -6.113, 9.827], [-9.165, -3.052, 9.824], [-6.11, -9.165, 9.827], [-6.111, -6.114, 9.816], [-6.111, -3.055, 9.829], [-6.11, 0.007, 9.822], [-3.054, -9.17, 9.822], [-3.053, -6.109, 9.83], [-3.055, -3.051, 9.814], [-3.056, 0.002, 9.826], [0.001, 0.006, 9.823], [-9.17, -9.159, 12.028], [-9.156, -6.1, 12.03], [-9.176, -3.058, 12.025], [-6.11, -9.174, 12.035], [-6.112, -6.102, 12.08], [-6.103, -3.048, 12.018], [-9.172, -12.23, 12.027], [-3.048, -9.156, 12.032], [-3.059, -6.11, 12.025], [-3.05, -3.059, 12.092], [-6.109, -12.209, 12.026], [-3.051, -12.232, 12.026], [-7.646, -7.65, 11.935], [-7.643, -4.582, 11.931], [-7.638, -1.522, 11.925], [-4.566, -7.65, 11.928], [-4.581, -4.585, 11.937], [-4.598, -1.512, 11.926], [-7.637, -10.691, 11.938], [-10.692, -7.64, 11.931], [-1.519, -4.583, 11.934], [-1.517, -1.511, 11.923], [-4.584, -10.692, 11.938], [-10.693, -10.692, 11.931], [-3.333, -2.594, 14.642], [-5.92, -6.635, 14.651], [-8.321, -10.766, 14.899], [-7.882, -2.588, 14.8], [-10.506, -6.848, 14.837], [-3.862, -10.718, 14.9], [-6.095, -12.158, 16.453], [-5.648, -4.016, 16.306], [-8.195, -8.089, 16.376], [-10.722, -12.102, 16.365], [-10.261, -4.058, 16.204], [-3.692, -8.063, 16.422], [-0.77, -1.317, 18.681], [-3.316, -5.391, 18.681], [-5.862, -9.464, 18.681], [-5.353, -1.317, 18.681], [-7.899, -5.391, 18.681], [-10.445, -9.464, 18.681], [-3.146, -2.675, 20.294], [-5.692, -6.749, 20.294], [-8.239, -10.822, 20.294], [-7.729, -2.675, 20.294], [-10.275, -6.749, 20.294], [-3.656, -10.822, 20.294], [-6.032, -12.18, 22.692], [-5.523, -4.033, 22.692], [-8.069, -8.107, 22.692], [-10.615, -12.18, 22.692], [-10.106, -4.033, 22.692], [-3.486, -8.107, 22.692], [-0.77, -1.317, 24.305], [-3.316, -5.391, 24.305], [-5.862, -9.464, 24.305], [-5.353, -1.317, 24.305], [-7.899, -5.391, 24.305], [-10.445, -9.464, 24.305]]}, "work_of_adhesion_is_capped": "The calculated work to part is larger than the metal's own work of cohesion, so the work of adhesion is the latter. The work to part is the interface's, and a margin of under about 0.1 J/m² doesn't settle which would break first.", "run_times": ["search of a film's placings with PET-MAD (132 atoms): 87 s on 16 vCPUs (Intel Xeon).", "r²SCAN+rVV10 relaxation of a slab, 5 runs (36 to 132 atoms): 29 to 188 s each on 16 vCPUs (AMD EPYC, Intel Xeon)."]}